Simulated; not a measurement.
{"formula": "Er2Co(SO4)2(TeO3)2", "space_group": "P-1", "property": "dielectric response", "method": {"name": "r²SCAN+U (U = 2.3 eV on Co) finite displacements for the vibrations and the Born charges, by forces and Berry phases, and HSE06 perturbation theory for the electronic permittivity, at 0 K, in its magnetic order", "program": "our DFT code", "known_error": "In our tests of this method on magnetic insulators in which HSE06 gave a value, most of them with a U, the electronic permittivity was typically 5% from the measured one (12 crystals, whose mean errors reached 10%), and the static one typically 7% (15, many measured at room temperature, whose mean errors reached 21%), but no tested crystal had 4f in the core."}, "notes": ["Perturbation theory here doesn't take r²SCAN with spin, so the electronic permittivity is HSE06's, on the same structure.", "The indices and the reflectance, at normal incidence, hold well below the gap and above the vibrations, and the polarisability is by Clausius and Mossotti's relation. A single permittivity is a mean over directions, and the single index and the reflectance follow from the mean electronic permittivity. The principal indices are listed lowest first, and the birefringence is their spread.", "Tensors have x along a and y in the plane of a and b, and a Born tensor is that of the atom at its site's listed position, with a row for each direction of the field. An element's sites are numbered in the structure's order.", "The listed frequencies are harmonic, at Γ and transverse, with each degenerate set given once. Stability away from Γ wasn't calculated.", "The values leave out spin–orbit coupling.", "The remaining notes are on the crystal's structure and ground state.", "Er is calculated as trivalent, with its 4f electrons held in the core, so their moment and levels are left out. Its PAW file is pslibrary's, regenerated with an added f projector that was set by agreement with VASP.", "VASP's runs for spin–orbit coupling didn't start from the ground state's filling of the orbitals, and with a U they may have ended in others.", "In our tests on oxides, the gap in r²SCAN with a U missed measured ones by 0.5 eV on average, and was about as often too wide as too narrow.", "The ground state's values with spin–orbit coupling are our DFT code's without it, plus the changes that VASP finds in r²SCAN+U, since our DFT code can't add it with our PAW files that hold 4f electrons in the core.", "r²SCAN+U can choose the wrong magnetic order, or give one to a crystal that really has none."], "caution": "The crystal's structure or ground state is in some doubt; see the notes after the results.", "values": {"static_permittivity": 8.62, "electronic_permittivity": 3.19, "ionic_permittivity": 5.43, "refractive_index": 1.79, "principal_refractive_indices": [1.731, 1.799, 1.831], "birefringence": 0.1, "reflectance_below_the_gap": 0.08, "electronic_polarisability_Å3_per_formula_unit": 28.3, "static_permittivity_tensor": [[9.8, 0.59, -0.31], [0.59, 7.75, -0.35], [-0.31, -0.35, 8.31]], "electronic_permittivity_tensor": [[3.35, 0.01, -0.01], [0.01, 3.09, -0.12], [-0.01, -0.12, 3.14]], "born_charges_e": [{"site": "Er", "mean": 4.09, "tensor": [[4.39, -0.1, 0.11], [0.17, 3.8, 0.28], [-0.05, -0.1, 4.08]]}, {"site": "Co", "mean": 2.24, "tensor": [[2.45, -0.08, -0.24], [-0.3, 2.13, -0.35], [-0.09, 0.19, 2.14]]}, {"site": "Te", "mean": 3.41, "tensor": [[4.04, 0.14, -0.07], [0.18, 3.05, -0.7], [0.09, -0.72, 3.14]]}, {"site": "S", "mean": 3.84, "tensor": [[3.7, -0.02, 0.32], [-0.31, 3.92, 0.58], [-0.02, 0.62, 3.9]]}, {"site": "O1", "mean": -1.6, "tensor": [[-1.63, -0.35, -0.39], [-0.45, -1.92, -0.09], [-0.34, -0.11, -1.24]]}, {"site": "O2", "mean": -1.72, "tensor": [[-1.24, 0.05, -0.13], [0.11, -1.75, -0.99], [-0.05, -0.98, -2.17]]}, {"site": "O3", "mean": -1.71, "tensor": [[-1.39, 0.16, -0.61], [0.26, -2.04, 0.41], [-0.57, 0.37, -1.71]]}, {"site": "O4", "mean": -1.93, "tensor": [[-1.65, 0.09, 0.84], [-0.38, -1.97, 0.87], [0.88, 0.48, -2.19]]}, {"site": "O5", "mean": -1.81, "tensor": [[-2.07, 0.63, 0.3], [0.45, -1.62, 0.19], [-0.1, 0.61, -1.74]]}, {"site": "O6", "mean": -1.97, "tensor": [[-2.86, -1.03, -0.81], [-0.48, -1.23, -0.06], [-0.39, -0.03, -1.8]]}, {"site": "O7", "mean": -1.72, "tensor": [[-2.52, 0.47, 0.58], [0.62, -1.3, -0.3], [0.59, -0.24, -1.35]]}], "infrared_active_frequencies_cm-1": [97, 104, 124, 139, 160, 165, 177, 188, 195, 204, 217, 247, 252, 273, 301, 376, 415, 429, 480, 486, 586, 598, 637, 662, 706, 768, 1001, 1066, 1133, 1160], "permittivity_that_each_adds": [0.12, 0.14, 0.38, 0.37, 0.59, 0.34, 0.24, 0.35, 0.16, 0.26, 0.23, 0.42, 0.07, 0.25, 0.27, 0.08, 0.04, 0.08, 0.19, 0.01, 0.04, 0.05, 0.23, 0.05, 0.14, 0.05, 0.02, 0.07, 0.1, 0.1], "other_optical_frequencies_cm-1": [66, 86, 100, 118, 132, 145, 158, 165, 170, 185, 200, 229, 233, 272, 315, 372, 422, 437, 461, 487, 593, 601, 650, 663, 718, 785, 1013, 1101, 1137, 1146], "highest_polar_longitudinal_frequency_cm-1": 1227}, "structure": {"cell": {"a": 5.228, "b": 7.756, "c": 8.041, "alpha": 64.59, "beta": 72.86, "gamma": 85.71}, "sites": [["Er", "2i", 0.0779, 0.2517, 0.5186], ["Co", "1a", 0, 0, 0], ["Te", "2i", 0.4856, 0.7243, 0.1637], ["S", "2i", 0.2369, 0.7555, 0.7469], ["O", "2i", 0.0978, 0.5939, 0.7522], ["O", "2i", 0.1331, 0.7735, 0.9295], ["O", "2i", 0.179, 0.9269, 0.5849], ["O", "2i", 0.2474, 0.5585, 0.3983], ["O", "2i", 0.2516, 0.9215, 0.1723], ["O", "2i", 0.2746, 0.1957, 0.7458], ["O", "2i", 0.4728, 0.2692, 0.2893]], "relaxed_in": "r²SCAN+U (U = 2.3 eV on Co)", "starting_structure": "a calculated one from the Materials Project"}, "ground_state": {"method": "r²SCAN+U", "program": "our DFT code", "energy_above_hull_meV_per_atom": 0, "magnetic_order_without_4f_moments": "ferromagnetic", "kind_of_order_is_decided_in_this_method": false}, "notes_on_the_results": {"notes": ["Of the 5.43 that the ions add to the mean permittivity, 0.59 comes from the vibration at 160 cm⁻¹ (kinetic energy 57% O, 17% Er and 13% Co). The lowest vibration that adds 0.1 or more is at 97 cm⁻¹ (56% O, 17% Te and 13% S), and adds 0.12. The polar vibrations' mean frequency, weighted by what each adds and taken over inverse squares, is 186 cm⁻¹.", "The lowest optical vibration's kinetic energy is 48% O and 36% Er, and the highest one's 55% O and 45% S.", "The structure's symmetry forbids piezoelectricity.", "For comparison, the crystal was relaxed again and calculated wholly in PBEsol, with a U of 3.32 eV on Co. Its volume there is 2.5% smaller. Its gap on the k-mesh is then 2.77 eV. That gives a mean electronic permittivity of 3.71 and a static one of 10.4, with the lowest vibration at 72 cm⁻¹. That relaxation, and any run in PBEsol with phonons or Berry phases, count in this record's times, but not in its values.", "The remaining notes are on the crystal's structure and ground state.", "The magnetic order is undecided, since the lowest states are too close to rank with confidence."]}, "run_times": {"this_property": ["Our DFT code, r²SCAN+U finite-difference Γ-point phonons with their ground state (21 atoms, 45 k-points, spin-polarised): 64 min on 16 vCPUs (Intel Xeon).", "Our DFT code, r²SCAN+U single point with Berry-phase polarisation, 64 runs (21 atoms, 45 k-points, spin-polarised): 8 to 55 s each on 16 vCPUs, summing to 32 min.", "Our DFT code, HSE06 single point (21 atoms, 12 k-points, spin-polarised): 4.6 min on 16 vCPUs (Intel Xeon).", "Our DFT code, HSE06 DFPT permittivity and Born charges with their ground state (21 atoms, 12 k-points, spin-polarised): 24 min on 16 vCPUs (Intel Xeon).", "Our DFT code, PBEsol+U single point, 3 runs (21 atoms, spin-polarised): from 10 s (45 k-points) to 1.7 min (175 k-points) on 16 vCPUs, summing to 2.5 min.", "Our DFT code, PBEsol+U single point, 2 runs (21 atoms, 24 k-points, spin-polarised, light settings): 37 to 56 s each on 4 vCPUs (Intel Xeon).", "Our DFT code, PBEsol+U search for the lowest filling of the orbitals, 2 runs (21 atoms, 12 k-points, spin-polarised, light settings): 29 s to 2.5 min each on 4 vCPUs (Intel Xeon).", "Our DFT code, PBEsol+U relaxation (21 atoms, 45 k-points, spin-polarised, 13 steps): 10 min on 16 vCPUs (Intel Xeon).", "Our DFT code, PBEsol+U single point with band energies, 3 runs (21 atoms, 175 k-points, spin-polarised): from 2.0 min (bands at 15 k-points) to 2.3 min (bands at 68 k-points) on 16 vCPUs (Intel Xeon), summing to 6.5 min.", "Our DFT code, PBEsol+U DFPT Γ-point phonons, permittivity and Born charges with their ground state (21 atoms, 45 k-points, spin-polarised): 54 min on 16 vCPUs (Intel Xeon).", "Together these used 53 vCPU-hours."]}}